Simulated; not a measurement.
{"formula": "NaHf2(AsO4)3", "space_group": "R-3c", "property": "dielectric response", "method": {"name": "r²SCAN perturbation theory, at 0 K", "program": "dft", "known_error": "In our tests against measurements, in r²SCAN, electronic permittivities under 5, in transition metals' compounds, were typically 10% off (4 crystals), and static ones under 20 were 4% off (85, mostly measured at room temperature)."}, "notes": ["The indices and the reflectance, at normal incidence, hold well below the gap and above the vibrations, and the polarisability is by Clausius and Mossotti's relation. A single permittivity is a mean over directions, and the single index and the reflectance follow from the mean electronic permittivity. The principal indices are listed lowest first, and the birefringence is their spread.", "Tensors have x along a and y in the plane of a and b, and a Born tensor is that of the atom at its site's listed position, with a row for each direction of the field. An element's sites are numbered in the structure's order.", "The listed frequencies are harmonic, at Γ and transverse, with each degenerate set given once. Stability away from Γ wasn't calculated.", "The values leave out spin–orbit coupling.", "The remaining notes are on the crystal's structure and ground state.", "The gap in r²SCAN is typically 20 to 30% too narrow, by our tests."], "structure": {"cell": {"a": 9.168, "c": 22.932}, "sites": [["Na", "6b", 0, 0, 0], ["Hf", "12c", 0, 0, 0.1426], ["As", "18e", 0.2909, 0, 0.25], ["O", "36f", 0.0111, 0.1923, 0.1902], ["O", "36f", 0.0227, 0.1838, 0.9166]], "relaxed_in": "r²SCAN", "starting_structure": "a calculated one from the Materials Cloud three-dimensional crystals database, as copied in the data set Massive Atomic Diversity"}, "values": {"static_permittivity": 9.13, "electronic_permittivity": 2.93, "ionic_permittivity": 6.2, "refractive_index": 1.71, "principal_refractive_indices": [1.699, 1.72, 1.72], "birefringence": 0.021, "reflectance_below_the_gap": 0.069, "electronic_polarisability_Å3_per_formula_unit": 26.0, "static_permittivity_tensor": [[9.48, 0, 0], [0, 9.48, 0], [0, 0, 8.43]], "electronic_permittivity_tensor": [[2.96, 0, 0], [0, 2.96, 0], [0, 0, 2.89]], "born_charges_e": [{"site": "Na", "mean": 1.18, "tensor": [[1.09, 0.03, 0], [-0.03, 1.09, 0], [0, 0, 1.37]]}, {"site": "Hf", "mean": 5.62, "tensor": [[5.64, -0.01, 0], [0.01, 5.64, 0], [0, 0, 5.59]]}, {"site": "As", "mean": 3.97, "tensor": [[4.35, 0, 0], [0, 3.88, -0.11], [0, -0.97, 3.68]]}, {"site": "O1", "mean": -2.0, "tensor": [[-1.49, 0.69, 0.63], [0.71, -2.27, -1.14], [0.56, -1.18, -2.23]]}, {"site": "O2", "mean": -2.06, "tensor": [[-1.43, 0.77, 0.35], [0.83, -3.05, -0.81], [0.48, -0.92, -1.7]]}], "infrared_active_frequencies_cm-1": [70, 96, 103, 113, 117, 127, 181, 190, 197, 219, 224, 245, 265, 283, 296, 339, 354, 359, 399, 452, 487, 827, 845, 849, 864, 950, 1010], "permittivity_that_each_adds": [0.03, 0.03, 0.05, 0.02, 0.5, 0.23, 0.34, 0.6, 0.47, 0.0, 0.36, 0.83, 0.79, 0.49, 0.18, 0.03, 0.05, 0.0, 0.01, 0.27, 0.0, 0.6, 0.0, 0.2, 0.05, 0.02, 0.03], "other_optical_frequencies_cm-1": [58, 63, 84, 97, 108, 109, 117, 130, 160, 163, 170, 186, 187, 213, 216, 231, 244, 249, 290, 312, 317, 330, 342, 356, 359, 372, 381, 389, 403, 408, 425, 463, 510, 827, 851, 858, 866, 869, 941, 947, 980, 1013, 1021], "highest_polar_longitudinal_frequency_cm-1": 1041}, "ground_state": {"method": "r²SCAN", "program": "dft", "energy_above_hull_meV_per_atom": 0, "magnetic_order": "none"}, "notes_on_the_results": {"notes": ["Of the 6.20 that the ions add to the mean permittivity, 0.83 comes from the vibration at 245 cm⁻¹ (kinetic energy 61% O, 20% Hf and 19% As), 0.79 from that at 265 cm⁻¹ (85% O) and 0.60 from that at 827 cm⁻¹ (83% O and 17% As). The lowest vibration that adds 0.1 or more is at 117 cm⁻¹ (44% Hf, 32% Na and 14% O), and adds 0.50. The polar vibrations' mean frequency, weighted by what each adds and taken over inverse squares, is 209 cm⁻¹. That leaves out those under 103 cm⁻¹, which together add only 0.07.", "The lowest optical vibration's kinetic energy is 73% O, 17% Hf and 10% As, and the highest one's 88% O and 12% As.", "The structure's symmetry forbids piezoelectricity."]}, "run_times": {"this_property": ["r²SCAN DFPT Γ-point phonons, permittivity and Born charges with their ground state (36 atoms, 16 k-points, further k-points of its own for the field's response): 96 s on 16 vCPUs (AMD EPYC)."]}}